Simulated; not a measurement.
{"formula": "K2SnSe3", "space_group": "P-1", "property": "lattice thermal conductivity", "of": {"temperature_K": 300}, "method": {"name": "the phonons' Boltzmann equation with three-phonon, four-phonon and isotope scattering, and wave-like tunnelling between branches, on forces from r²SCAN+rVV10", "program": "The DFT code, phono3py 4.13 and FourPhonon 1.3, with our own scripts for the force constants", "known_error": "In our test of r²SCAN near 300 K on 7 crystals with such strongly damped phonons, it was typically a factor of 1.4 from the measured value, and mostly too low."}, "notes": ["The crystal is taken as perfectly ordered, and any mixing of its elements on one kind of site, as in a solid solution, would usually lower the conductivity, and greatly if their masses differ widely.", "The conductivity is a mean over directions, for the perfect lattice as it is at 0 K, whether or not that survives to this temperature.", "The force constants were fitted to the forces in 142 randomly displaced supercells, with Born charges found by perturbation theory with r²SCAN.", "The strongest bonds set the cubic forces' share, which says little of a loosely held atom.", "The carriers' medians are weighted by the heat that each mode carries, and that of the free path needn't be the product of the other two. These medians follow whichever modes still carry the heat, so more scattering can raise them.", "Branches are counted from the lowest at each wavevector.", "The phonons' mesh has 891 wavevectors, and a listed mode's share of the heat is that of all its equivalent wavevectors together. The modes nearest Γ also stand for the longer waves that the mesh misses, so their shares, and those of the lowest frequencies, depend on the mesh.", "Tunnelling between branches is in the conductivity, and is left out of the shares of the heat and of the medians.", "An element's sites are numbered in the order in which the structure lists them.", "Wavevectors q are in the reciprocal axes of the conventional cell.", "The values leave out spin–orbit coupling.", "The remaining notes are on the crystal's structure and ground state.", "A real form can lie above another if it is made at high pressure or temperature. DFT can also misrank two forms, as r²SCAN puts rutile above anatase, and hcp Co above bcc.", "The gap in r²SCAN+rVV10 is typically 20 to 30% too narrow, by our tests."], "caution": "Some of these results are doubtful; see the notes after them.", "values": {"conductivity_W_per_m_K": 0.63, "conductivity_by_axis_W_per_m_K": {"a": 0.61, "b": 0.59, "c": 0.67}, "principal_conductivities_W_per_m_K": [0.48, 0.59, 0.82], "isotopically_pure_conductivity_W_per_m_K": 0.63, "conductivity_in_100_nm_grains_W_per_m_K": 0.54, "conductivity_by_axis_within_one_100_nm_grain_W_per_m_K": {"a": 0.53, "b": 0.51, "c": 0.58}, "frequency_below_which_heat_is_carried_in_100_nm_grains_cm-1": {"50%": 28, "90%": 96}, "percent_of_heat_by_the_lowest_three_branches_in_100_nm_grains": 67, "lattice_thermal_diffusivity_mm2_per_s": 0.51, "isochoric_heat_capacity_MJ_per_m3_K": 1.23, "heat_carriers": {"median_free_path_nm": 10, "median_speed_km_per_s": 1.4, "median_lifetime_ps": 6.0, "percent_of_heat_capacity_that_carries_half_the_heat": 1.2}, "frequency_below_which_heat_is_carried_cm-1": {"50%": 24, "90%": 79}, "percent_of_heat_by_frequency_cm-1": {"0 to 20": 39, "20 to 40": 35, "40 to 60": 11, "60 to 80": 5, "80 to 100": 2, "100 to 120": 2, "120 to 140": 1, "over 140": 5}, "percent_of_heat_by_branch": {"1": 30, "2": 24, "3": 19, "4": 4, "5": 3, "6": 2, "7 to 36": 18}, "modes_that_carry_the_most_heat": [{"branch": 1, "at": "q = (0, 0, 1/9)", "equivalent_wavevectors": 2, "frequency_cm-1": 6, "speed_km_per_s": 1.4, "lifetime_ps": 150, "percent_of_heat": 2.2}, {"branch": 1, "at": "q = (0, 1/9, 0)", "equivalent_wavevectors": 2, "frequency_cm-1": 6, "speed_km_per_s": 1.4, "lifetime_ps": 120, "percent_of_heat": 2.2}, {"branch": 1, "at": "q = (1/11, 0, 0)", "equivalent_wavevectors": 2, "frequency_cm-1": 5, "speed_km_per_s": 1.2, "lifetime_ps": 140, "percent_of_heat": 1.7}, {"branch": 2, "at": "q = (0, 0, 1/9)", "equivalent_wavevectors": 2, "frequency_cm-1": 8, "speed_km_per_s": 2.4, "lifetime_ps": 34, "percent_of_heat": 1.5}, {"branch": 3, "at": "q = (0, 1/9, 0)", "equivalent_wavevectors": 2, "frequency_cm-1": 16, "speed_km_per_s": 3.1, "lifetime_ps": 16, "percent_of_heat": 1.5}, {"branch": 3, "at": "q = (1/11, 1/9, 1/9)", "equivalent_wavevectors": 2, "frequency_cm-1": 17, "speed_km_per_s": 3.0, "lifetime_ps": 17, "percent_of_heat": 1.4}, {"branch": 3, "at": "q = (1/11, 0, 0)", "equivalent_wavevectors": 2, "frequency_cm-1": 15, "speed_km_per_s": 3.1, "lifetime_ps": 14, "percent_of_heat": 1.1}, {"branch": 2, "at": "q = (1/11, 0, 0)", "equivalent_wavevectors": 2, "frequency_cm-1": 8, "speed_km_per_s": 2.3, "lifetime_ps": 24, "percent_of_heat": 1.1}], "heat_capacity_weighted_anharmonic_linewidth_percent_of_frequency": 5.0, "cubic_forces_at_classical_thermal_displacements_percent_of_harmonic": 23, "four_phonon_percent_of_heat_carrying_phonons_scattering": 14, "tunnelling_percent_of_conductivity": 19}, "structure": {"cell": {"a": 6.83, "b": 7.545, "c": 8.573, "alpha": 75.65, "beta": 75.42, "gamma": 67.86}, "sites": [["K", "2i", 0.1094, 0.2087, 0.1071], ["K", "2i", 0.3673, 0.5247, 0.3121], ["Sn", "2i", 0.3464, 0.065, 0.6908], ["Se", "2i", 0.1438, 0.4097, 0.7123], ["Se", "2i", 0.2698, 0.9448, 0.4578], ["Se", "2i", 0.3616, 0.8067, 0.9356]], "relaxed_in": "r²SCAN+rVV10", "starting_structure": "a calculated one from the Materials Project"}, "ground_state": {"method": "r²SCAN+rVV10", "program": "dft", "energy_above_hull_meV_per_atom": 8, "magnetic_order": "none"}, "notes_on_the_results": {"notes": ["The direction of the lowest principal value lies 33° from the normal to a and c.", "The conductivity would be 15% higher without four-phonon scattering, and unchanged in the relaxation-time approximation.", "Our own correction for the longest sound waves, which phono3py's mesh samples poorly, gives 9% of the conductivity.", "The grains' walls are taken to scatter every phonon. The conductivity in grains includes 0.12 W/(m K) of tunnelling, which was calculated again with the walls' scattering added to the modes' widths. The values by axis within one grain include tunnelling.", "Tunnelling isn't calculated again for the mean values without four-phonon scattering and with one isotope of each element, but is held at 0.12 W/(m K).", "By the fitted force constants, the lowest optical mode at Γ is 37 cm⁻¹, with 61% of its kinetic energy on Se (40% on Se3 and 16% on Se2), 23% on K (22% on K1) and 16% on Sn; and the lowest mode of the waves that double the cell, at q = (1/2, 0, 1/2), is 22 cm⁻¹, with 54% of its kinetic energy on Se (24% on Se2 and 16% on Se1), 34% on Sn and 12% on K. Under 40 cm⁻¹ the fit can be off by tens of cm⁻¹, and can hide a weak instability. A mode can be low because its atoms are heavy, so these shares needn't show which atom is held most loosely.", "At 300 K its phonons are strongly damped. Heat then also shifts their frequencies, which is left out, and can change the value by a third or more.", "A separate calculation of its harmonic spectrum, by frozen waves, found no imaginary mode at its own wavevectors.", "The remaining notes are on the crystal's structure and ground state.", "The crystal lies 8 meV per atom above another structure of this formula, one built by analogy with a form of K₂SnTe₃, in space group Cmce."]}, "run_times": {"this_property": ["Drawing of randomly displaced supercells: 2 s on 4 vCPUs (AMD EPYC).", "r²SCAN+rVV10 single point, 134 runs: from 10 s (48 atoms, 4 k-points) to 29 s (60 atoms, 2×2×2 k-mesh) on 16 vCPUs, summing to 36 min.", "r²SCAN+rVV10 single point, 12 runs (36 atoms, 4 k-points): 18 to 61 s each on 4 vCPUs, summing to 6.1 min.", "r²SCAN DFPT permittivity and Born charges with their ground state (12 atoms, 48 k-points, further k-points of its own for the field's response): 34 s on 16 vCPUs (AMD EPYC).", "phono3py and FourPhonon, phonon Boltzmann transport with three-phonon scattering and randomly sampled four-phonon processes, after a fit of force constants to given forces (12 atoms, 891 three-phonon q-points): 10 min on 16 vCPUs (Intel Xeon).", "Together these used 13 vCPU-hours."]}}